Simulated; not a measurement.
{"material": "Fm-3m Ag(110) on Im-3m Ta(110)", "family": "joints between two conductors", "design": {"substrate": "Ta", "film": "Ag", "fit": 1}, "method": "One abrupt interface between two stoichiometric slabs in vacuum, at 0 K, with the film strained to the substrate. Each crystal was relaxed beforehand in r²SCAN+rVV10 in VASP. The learned potential PET-MAD ranked its faces and endings, and with D3 chose the arrangement, and but for a ferromagnet set the film's thinning and inner displacements and each slab's far face, which DFT holds as they are. r²SCAN+rVV10 in our DFT code (PAW, 480 eV, dipole correction) relaxed up to 6 Å on each side of the interface, and the same atoms of each slab alone, for up to three pairs of endings. The values are those of the pair with the highest work of separation less what its two cuts cost in the potential.", "check_against_measurements": {"summary": "The works were compared with published values for 30 pairs. The 6 pairs of solid elements, whose values rest on estimated surface energies, were 0.27 J/m² off (root mean square), but the 24 of a metal on a carbide, nitride or boride, mostly measured as liquid drops and then raised by 28% (the median by which the solid metals' calculated surface energies exceed their liquids' measured surface tensions), were 1.3 J/m² too high on average, and their differences hardly beat predicting none (1.15 against 1.26 J/m²). The work functions of 41 faces, nearly all of elements, were 0.31 eV off, and 0.11 eV too low on average. Works between other compounds, and the distance, are unchecked. About a fifth of the library was added after this comparison: most of its magnets, ordered alloys and semimetals, every crystal of over 24 atoms, and those with Pr, Nd or a noble gas.", "properties": {"work of separation": {"bar": "missed, with an error in a change of 1.18 J/m², against a bar of 0.45 and 1.44 for predicting no change", "least_change_taken_as_resolved": "1.45 J/m²"}, "contact potential": {"bar": "missed, with an error in a change of 0.41 eV, against a bar of 0.30 and 0.82 for predicting no change", "least_change_taken_as_resolved": "0.45 eV"}}}, "warnings": ["Nothing tests whether the two crystals would react, or whether this interface could be grown. Other faces, endings or oxygen contents can give very different values."], "substrate": {"formula": "Ta", "space_group": "Im-3m", "lattice_lengths_A": [3.294, 3.294, 3.294], "face": "(110)", "cells_in_the_ending": 1, "outer_planes_before_relaxing": "Ta, Ta at 2.3 Å", "bare_work_function_eV": 4.96}, "film": {"formula": "Ag", "space_group": "Fm-3m", "lattice_lengths_A": [4.083, 4.083, 4.083], "face": "(110)", "cells_in_the_ending": 1, "outer_planes_before_relaxing": "Ag, Ag at 1.4 Å, Ag at 2.9 Å", "bare_work_function_eV": 4.23}, "fit": "2 cells of Ag(110) on 3 of Ta(110), with [1-10] along [1-1-1], in 23.0 Å² and 31 atoms; the film is strained by −1.2% and −1.2% in the plane and +1.3% along its normal", "values": {"work_of_separation_J_per_m2": 3.09, "shortest_distance_across_A": 2.73, "contact_potential_eV": -0.73}, "standard_errors": {}, "definitions": {"work_of_separation_J_per_m2": "The energy to part the interface into two relaxed slabs, with the film still strained.", "shortest_distance_across_A": "The shortest distance between an atom of the substrate and one of the film.", "contact_potential_eV": "The film's work function less the substrate's, on the bare faces that join."}, "search": ["the learned potential PET-MAD, with D3's dispersion, relaxed 32 placings, and has a work of separation of 3.25 J/m² for this one"], "other_endings": [], "bonding": "shortest distance across 2.73 Å (Ag–Ta, the film's atom first); contacts within 1.17 times their covalent radii and 0.7 Å of both atoms' shortest: Ag–Ta 43.4 per nm² at 2.73–3.29 Å", "structure": {"cell_A": [[2.853, 0.0, 0.0], [0.0, 8.069, 0.0], [0.0, 0.0, 35.84]], "symbols": "Ta Ta Ta Ta Ta Ta Ta Ta Ta Ta Ta Ta Ta Ta Ta Ag Ag Ag Ag Ag Ag Ag Ag Ag Ag Ag Ag Ag Ag Ag Ag", "substrate_atoms": 15, "positions_from_the_learned_potential_A": [[0.0, 8.07, 7.09], [0.95, 1.34, 9.3], [0.0, 0.0, 11.66], [0.95, 1.34, 14.03], [2.76, 8.0, 16.27], [1.9, 2.69, 7.09], [0.0, 4.03, 9.3], [1.9, 2.69, 11.66], [0.02, 4.03, 14.03], [1.91, 2.68, 16.3], [0.95, 5.38, 7.09], [1.9, 6.72, 9.3], [0.95, 5.38, 11.66], [1.91, 6.72, 13.99], [1.07, 5.43, 16.26], [1.77, 6.72, 28.75], [0.35, 0.67, 27.39], [1.78, 6.72, 25.89], [0.35, 0.67, 24.45], [1.82, 6.73, 23.01], [0.4, 0.26, 21.18], [1.9, 6.72, 18.88], [0.73, 1.23, 18.54], [1.77, 2.69, 28.75], [0.35, 4.71, 27.39], [1.78, 2.69, 25.89], [0.35, 4.71, 24.45], [1.73, 2.69, 23.08], [0.46, 5.13, 21.18], [1.91, 2.69, 20.48], [0.24, 4.14, 18.54]], "relaxed_positions_A": [[0.0, 8.07, 7.09], [0.95, 1.34, 9.3], [0.0, 0.0, 11.66], [0.94, 1.34, 13.98], [2.75, 8.02, 16.24], [1.9, 2.69, 7.09], [0.0, 4.03, 9.3], [1.9, 2.69, 11.66], [0.02, 4.04, 13.98], [1.91, 2.69, 16.24], [0.95, 5.38, 7.09], [1.9, 6.72, 9.3], [0.95, 5.38, 11.66], [1.91, 6.72, 13.93], [1.07, 5.42, 16.23], [1.72, 6.72, 28.71], [0.29, 0.67, 27.35], [1.72, 6.73, 25.85], [0.29, 0.67, 24.41], [1.79, 6.73, 22.98], [0.4, 0.26, 21.15], [1.9, 6.72, 18.88], [0.76, 1.23, 18.5], [1.72, 2.69, 28.71], [0.29, 4.71, 27.35], [1.72, 2.69, 25.85], [0.29, 4.71, 24.41], [1.65, 2.69, 23.06], [0.44, 5.12, 21.16], [1.94, 2.69, 20.45], [0.24, 4.14, 18.49]], "largest_force_eV_per_A": 0.031}, "run_times": ["structure search with the learned potential PET-MAD and D3 (31 atoms): 77 s on 16 vCPUs (AMD EPYC).", "r²SCAN+rVV10 relaxation of a slab in our DFT code, 3 runs (15 to 31 atoms): 16 to 293 s each on 16 vCPUs (AMD EPYC).", "r²SCAN+rVV10 single point of a slab in our DFT code, 3 runs (15 to 31 atoms): 13 to 74 s each on 16 vCPUs (AMD EPYC, Intel Xeon)."]}